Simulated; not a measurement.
{"formula": "TlMnCr2O8", "space_group": "C2/m", "property": "band gap", "method": {"name": "HSE06, without phonons or spin–orbit coupling, but for the values that name the coupling", "program": "dft", "known_error": "In our tests on 44 magnetic insulators of 3d metals, HSE06 missed the measured gap, mostly an edge of absorption, by 0.7 eV on average, and was usually too wide."}, "notes": ["Whether the gap is direct is judged in the zone of the magnetic cell, which is twice as large as the crystal's primitive cell and folds its bands.", "Excitations within a partly filled d shell can absorb light far below this gap.", "That is with the moments along c, and is only an estimate, since a magnet's band edges may be other states in the two methods.", "The remaining notes are on the crystal's structure and ground state.", "r²SCAN+U can choose the wrong magnetic order, or give one to a crystal that really has none."], "values": {"band_gap_eV": 2.63, "gap_type": "indirect", "least_direct_gap_eV": 2.78, "band_gap_with_spin_orbit_eV": 2.63, "sizes_of_the_largest_moments_within_atomic_spheres_μB": {"Mn": 3.3}}, "structure": {"cell": {"a": 8.92, "b": 5.428, "c": 7.77, "beta": 93.17}, "sites": [["Tl", "2a", 0, 0, 0], ["Mn", "2c", 0, 0, 0.5], ["Cr", "4i", 0.3771, 0, 0.6987], ["O", "4i", 0.2381, 0, 0.558], ["O", "4i", 0.3212, 0, 0.891], ["O", "8j", 0.0178, 0.2453, 0.3251]], "relaxed_in": "r²SCAN+U (U = 1.7 eV on Mn and 1 eV on Cr)", "starting_structure": "a calculated one from the Alexandria database"}, "ground_state": {"method": "r²SCAN+U", "program": "dft", "energy_above_hull_meV_per_atom": 23, "band_gap_eV": 1.35, "band_gap_with_spin_orbit_eV": 1.35, "magnetic_order": "antiferromagnetic"}, "notes_on_the_results": {"notes": ["Spin–orbit coupling doesn't change the gap in r²SCAN+U on this structure, and so is taken not to change HSE06's."]}, "run_times": {"this_property": ["HSE06 single point with band energies (24 atoms, 24 k-points, bands at 5 k-points, spin-polarised): 48 s on 16 vCPUs (AMD EPYC)."]}}